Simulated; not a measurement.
{"formula": "Sr2SiS8O28", "space_group": "P2_1/c", "property": "relaxed structure and formation energy", "method": {"name": "r²SCAN", "program": "dft", "known_error": "On oxides and halides in our tests, it missed measured formation enthalpies by 0.07 eV per atom and volumes by 1% on average. Its competing phases and elements may have used one too. Put on one zero, their energies agreed within 0.13 meV per atom in nine of ten, but about one magnetic run in fifty ended in another state."}, "notes": ["A learned potential took the relaxation's first steps, and DFT finished it. No distortion of lower symmetry was looked for, except any that an order of spins or orbitals brings, so the crystal may be unstable against one.", "The hull is built from a list of measured and predicted phases of these elements, in the same method. Most of those were relaxed by a learned potential and then loosely by DFT, which in a few left the potential's cell as it was.", "A label such as S1 counts that element's sites, in the structure's order.", "Our list of phases has no other structure of this formula, so none was compared.", "The gap in r²SCAN is typically 20 to 30% too narrow, by our tests."], "values": {"formation_energy_eV_per_atom": -1.727, "energy_above_hull_meV_per_atom": 0, "cohesive_energy_eV_per_atom": 4.58, "band_gap_eV": 5.96, "gap_is_direct": true, "least_direct_gap_eV": 5.96, "density_g_per_cm3": 2.71, "volume_Å3_per_atom": 14.27, "magnetic_order": "none", "dimensions_of_bonding": 3, "is_polar": false, "nearest_neighbours_Å": {"S–O": 1.42, "Si–O": 1.77, "Sr–O": 2.52}, "neighbours": {"Sr": "9 O at 2.52 to 2.92 Å", "Si": "6 O (2 at 1.77 and 4 at 1.78 Å) [SiO₆ octahedron]", "S1, S3 and S4": "4 O at 1.42 to 1.64 Å", "S2": "4 O (1 at 1.43, 2 at 1.44 and 1 at 1.73 Å)", "O1, O8, O9, O10, O11, O12, O13 and O14": "1 S at 1.42 to 1.44 Å and 1 Sr at 2.52 to 2.76 Å", "O2": "1 S at 1.42 Å and 1 Sr at 2.92 Å", "O3 and O6": "2 S at 1.56 to 1.73 Å (120 to 124° apart)", "O4, O5 and O7": "1 S at 1.51 to 1.52 Å and 1 Si at 1.77 to 1.78 Å (S–O–Si 132 to 135°)"}, "lowest_mixture_of_other_formulas": [{"formula": "SrS3O10", "space_group": "P2_1/c", "share_of_atoms": 0.718, "formation_energy_eV_per_atom": -1.731, "structure_is_by_analogy": true}, {"formula": "Si(SO4)2", "space_group": "R-3", "share_of_atoms": 0.282, "formation_energy_eV_per_atom": -1.666, "structure_is_from": "our own calculations"}], "energy_above_that_mixture_meV_per_atom": -15}, "structure": {"cell": {"a": 7.032, "b": 13.016, "c": 13.342, "beta": 114.25}, "sites": [["Sr", "4e", 0.3558, 0.1355, 0.6592], ["Si", "2a", 0, 0, 0], ["S", "4e", 0.1266, 0.716, 0.5874], ["S", "4e", 0.1838, 0.5294, 0.8935], ["S", "4e", 0.2612, 0.0829, 0.2257], ["S", "4e", 0.2735, 0.1469, 0.9403], ["O", "4e", 0.0374, 0.0461, 0.6586], ["O", "4e", 0.041, 0.7008, 0.013], ["O", "4e", 0.0409, 0.1866, 0.8607], ["O", "4e", 0.0808, 0.0221, 0.1424], ["O", "4e", 0.1348, 0.6192, 0.527], ["O", "4e", 0.2103, 0.0813, 0.3291], ["O", "4e", 0.2296, 0.058, 0.0008], ["O", "4e", 0.2452, 0.1892, 0.196], ["O", "4e", 0.2647, 0.0073, 0.5046], ["O", "4e", 0.308, 0.6049, 0.869], ["O", "4e", 0.3158, 0.7309, 0.682], ["O", "4e", 0.3577, 0.1133, 0.8657], ["O", "4e", 0.3791, 0.2271, 0.0156], ["O", "4e", 0.4553, 0.0323, 0.2482]], "relaxed_in": "r²SCAN", "before_relaxation": {"source": "a calculated one from the Materials Project", "space_group": "P2_1/c", "cell": {"a": 7.147, "b": 13.174, "c": 13.619, "beta": 114.31}, "sites": [["Sr", "4e", 0.3593, 0.1352, 0.659], ["Si", "2a", 0, 0, 0], ["S", "4e", 0.1239, 0.715, 0.5881], ["S", "4e", 0.181, 0.5292, 0.8931], ["S", "4e", 0.2587, 0.0834, 0.2254], ["S", "4e", 0.2758, 0.1448, 0.9418], ["O", "4e", 0.0372, 0.0485, 0.6572], ["O", "4e", 0.0413, 0.7029, 0.0139], ["O", "4e", 0.0453, 0.1858, 0.8618], ["O", "4e", 0.0788, 0.0254, 0.1404], ["O", "4e", 0.1352, 0.6184, 0.5297], ["O", "4e", 0.2014, 0.0814, 0.3254], ["O", "4e", 0.2293, 0.0558, 0], ["O", "4e", 0.2508, 0.1895, 0.1989], ["O", "4e", 0.2602, 0.0111, 0.5011], ["O", "4e", 0.3074, 0.6038, 0.8711], ["O", "4e", 0.3091, 0.7302, 0.6828], ["O", "4e", 0.3593, 0.1117, 0.8683], ["O", "4e", 0.381, 0.2234, 0.0176], ["O", "4e", 0.4497, 0.0309, 0.2492]]}}, "notes_on_the_results": {"notes": ["Through its 9 O, Sr shares corners with 9 S. Through its 6 O, Si shares corners with 6 S. Through their 4 O, S1, S3 and S4 each share corners with 2 Sr, 1 Si and 1 S (S–O–S 120 to 124°). Through its 4 O, S2 shares corners with 3 Sr and 1 S (S–O–S 124°).", "The formation energy is relative to fcc Sr (ferromagnetic in r²SCAN, unlike the real metal; the moments lower that metal by about 8 meV per Sr atom), diamond Si, orthorhombic S₈ and O₂ molecules.", "The relaxed crystal is itself among the listed phases, one from the Materials Project, and the Materials Project or the COD lists a sample in its space group.", "No moments survive from a start with parallel spins.", "The band gap is direct, at Γ."]}, "run_times": {"relaxation_and_ground_state": ["The learned potential PET-MAD, first guess at the structure, which DFT may not use (78 atoms): 30 s on 4 vCPUs (Intel Xeon).", "r²SCAN single point, 2 runs (78 atoms): 33 s (12 k-points, spin-polarised) and 45 s (45 k-points) on 16 vCPUs (AMD EPYC).", "r²SCAN relaxation (78 atoms, 12 k-points, 10 steps): 70 s on 16 vCPUs (AMD EPYC).", "r²SCAN single point with band energies, 2 runs (78 atoms, 12 k-points): 23 s (bands at 5 k-points) and 61 s (bands at 56 k-points) on 16 vCPUs (AMD EPYC).", "Together these used 64 vCPU-minutes."]}}